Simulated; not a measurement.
{"formula": "CaSnO3", "space_group": "Pnma", "property": "effective masses", "method": {"name": "r²SCAN without spin–orbit coupling or phonons, as the bare bands' conductivity masses, averaged over each edge's carriers at 300 K", "program": "The DFT code and BoltzTraP2 26.3.1"}, "notes": ["A carrier's mass is the harmonic mean over directions.", "The distance to the next band is the least at one k-point, among the states within 0.1 eV of the edge.", "Coordinates of k are in the reciprocal axes of the conventional cell.", "The remaining notes are on the crystal's structure and ground state.", "The gap in r²SCAN is typically 20 to 30% too narrow, by our tests."], "caution": "Some of these results are doubtful; see the notes after them.", "values": {"electron_mass_mₑ": 0.42, "electron_masses_by_direction_mₑ": {"along a": 0.39, "along b": 0.43, "along c": 0.45}, "electron_density_of_states_mass_mₑ": 0.41, "effective_density_of_conduction_states_at_300_K_per_cm3": 6.7e+18, "conduction_bottom_at": "Γ", "distance_to_the_next_conduction_band_eV": 2.49, "hole_mass_mₑ": 3.9, "hole_masses_by_direction_mₑ": {"along c": 3.0, "along a": 4.1, "along b": 5.2}, "hole_density_of_states_mass_mₑ": 6.4, "effective_density_of_valence_states_at_300_K_per_cm3": 4.1e+20, "valence_top_at": "zone-boundary point k = (0.5, 0, 0.5)", "distance_to_the_next_valence_band_eV": 0.0}, "structure": {"cell": {"a": 5.684, "b": 7.894, "c": 5.513}, "sites": [["Ca", "4c", 0.0533, 0.25, 0.4859], ["Sn", "4a", 0, 0, 0], ["O", "4c", 0.4615, 0.25, 0.6034], ["O", "8d", 0.2012, 0.5542, 0.6978]], "relaxed_in": "r²SCAN", "starting_structure": "a measured one from the Crystallography Open Database"}, "ground_state": {"method": "r²SCAN", "program": "dft", "energy_above_hull_meV_per_atom": 0, "magnetic_order": "none"}, "notes_on_the_results": {"notes": ["Two bands meet at the valence top."], "on_the_method": {"known_error": "We have no test on bands as narrow as its holes', whose masses depend strongly on the functional, and whose real carriers often hop as small polarons, while in our tests the electrons' masses of 12 semiconductors were 8% off HSE06's."}}, "run_times": {"this_property": ["r²SCAN single point with band energies, 6 runs (20 atoms, 36 k-points): from 8 s (bands at 56 k-points) to 38 s (bands at 320 k-points) on 16 vCPUs, summing to 2.1 min.", "r²SCAN single point with band energies (20 atoms, 36 k-points, bands at 1 k-point): 13 s on 4 vCPUs (Intel Xeon).", "BoltzTraP2, band interpolation and Boltzmann transport (20 atoms, 11 bands, 599 irreducible k-points): 19 s on 4 vCPUs (AMD EPYC).", "Together these used 37 vCPU-minutes."]}}